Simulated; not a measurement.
{"material": "amorphous Hf₀.₅Si₀.₅O₁.₄₅N₀.₃₆ on 4H-SiC", "family": "amorphous insulators on GaN and silicon carbide", "design": {"channel": "4H-SiC", "host": "Si", "guest": "Hf", "share": 0.5, "nitrogen": 0.2}, "what": "one cell of amorphous Hf₀.₅Si₀.₅O₁.₄₅N₀.₃₆", "formula": "Hf19N14O55Si19", "method": "Quenched from the melt with the learned potential PET-MAD, which also gave the vibrations, and relaxed with its cell in r²SCAN (our DFT code). The gap with vibrations is from one snapshot, so its difference from the gap at rest is noisy. A gap is at Γ. It passes over one filled level for every 20 anions, and up to as many empty ones that are spread over fewer than ten atoms. The optical permittivity is from r²SCAN in VASP.", "check_against_measurements": {"summary": "Barriers for holes were compared with 18 photoemission values from three groups, mostly of simple oxides on GaN. A change of insulator within one group's values was 0.63 eV off, against 1.03 eV for predicting no change, but among the metal oxides alone it was hardly better than predicting no change. Barriers for electrons failed the same check (1.6 eV off, no better than no change), and oxynitrides, the interface's own dipole and the other properties are unchecked.", "properties": {"barrier for holes": {"bar": "missed, with an error in a change of 0.63 eV, where 0.5 was allowed and predicting no change gives 1.03", "least_change_taken_as_resolved": "0.65 eV"}}, "failed": {"barrier for electrons": "an error in a change of 1.63 eV, against a bar of 0.50 and 1.60 for predicting no change"}}, "known_limit": "Against 12 measured cases on GaN and SiC, ten of this method's conduction edges were within about 0.8 eV, as often high as low. MgO's was about 3 eV too low, and that of an oxide of Al and Ti 1.5 eV too high. So a change in the barrier for electrons between insulators was no better than predicting none.", "caveats": ["By our own rule, a cell is partly crystallised if its cations' strongest Bragg peak is over half a perfect crystal's. Glassy ones have 0.15 to 0.4 of it, and some lie between.", "The hybrid's gaps of these glasses can miss those of real films by about 2 eV either way. Silica's is 9.9 eV against a measured 8.9 (Afanas'ev and Stesmans, 2000), and MgO's barriers on GaN are 2.3 eV for holes and 0.1 for electrons, against a measured 1.2 and 2.8 (Supardan and colleagues, 2019)."], "quench_ps": 13.8, "partly_crystallised": false, "density_g_cm3": 5.877, "optical_permittivity_zz": 3.64, "gap_ev": {"r2scan": 3.894, "hse06": 4.849, "dielectric_dependent_pbe0": 5.815, "dielectric_dependent_pbe0_with_vibrations": 5.893}, "cations": {"Hf": {"anions_around": 6.263, "median_bond_angstrom": 2.153}, "Si": {"anions_around": 4.0, "median_bond_angstrom": 1.666}}, "largest_force_left_ev_angstrom": 0.034, "structure_from_learned_potential": {"lattice_angstrom": [[11.331, 0.0, 0.0], [0.0, 11.331, 0.0], [0.0, 0.0, 11.331]], "sites_fractional": [["Hf", 0.6935, 0.9852, 0.8672], ["O", 0.8877, 0.2365, 0.6085], ["O", 0.8948, 0.2097, 0.9924], ["Hf", 0.2797, 0.2436, 0.1499], ["O", 0.5985, 0.3841, 0.9391], ["O", 0.2926, 0.7329, 0.4453], ["O", 0.4523, 0.2739, 0.1159], ["Si", 0.8861, 0.0847, 0.0716], ["O", 0.7945, 0.2833, 0.3272], ["O", 0.3626, 0.7919, 0.004], ["O", 0.3383, 0.8099, 0.2304], ["O", 0.5187, 0.6648, 0.8889], ["O", 0.2528, 0.0971, 0.6636], ["N", 0.8859, 0.0904, 0.2244], ["Si", 0.7566, 0.1465, 0.2759], ["Hf", 0.9386, 0.6035, 0.5319], ["Si", 0.7466, 0.7878, 0.6685], ["O", 0.1948, 0.7497, 0.811], ["Hf", 0.5561, 0.0617, 0.07], ["Si", 0.5738, 0.312, 0.1866], ["O", 0.9074, 0.7939, 0.1319], ["Hf", 0.7025, 0.4295, 0.4097], ["Si", 0.4798, 0.7972, 0.915], ["Si", 0.6053, 0.2745, 0.8515], ["O", 0.2334, 0.8635, 0.6413], ["O", 0.9509, 0.0223, 0.4979], ["O", 0.7379, 0.2872, 0.7954], ["Si", 0.7589, 0.5238, 0.1084], ["N", 0.5818, 0.8844, 0.9771], ["O", 0.377, 0.4578, 0.9045], ["O", 0.6283, 0.7092, 0.6446], ["N", 0.7739, 0.9962, 0.0267], ["Hf", 0.7288, 0.8268, 0.1063], ["Hf", 0.5756, 0.9249, 0.3731], ["O", 0.5552, 0.7691, 0.4343], ["Si", 0.2796, 0.8689, 0.7861], ["O", 0.0092, 0.0206, 0.0338], ["N", 0.953, 0.6917, 0.3686], ["N", 0.1111, 0.5075, 0.9178], ["Si", 0.1425, 0.0466, 0.0735], ["Hf", 0.1858, 0.1594, 0.8261], ["O", 0.9737, 0.372, 0.1924], ["Hf", 0.3408, 0.5812, 0.5247], ["Hf", 0.0475, 0.7646, 0.2279], ["Si", 0.9645, 0.349, 0.5633], ["Si", 0.1277, 0.7601, 0.683], ["O", 0.1079, 0.6355, 0.6152], ["Hf", 0.0957, 0.0014, 0.614], ["N", 0.9114, 0.428, 0.4433], ["O", 0.3237, 0.2434, 0.3295], ["Si", 0.809, 0.6702, 0.3306], ["Si", 0.6097, 0.6641, 0.5118], ["Hf", 0.0417, 0.0686, 0.3446], ["O", 0.8587, 0.478, 0.0203], ["Si", 0.2953, 0.8496, 0.3628], ["O", 0.8012, 0.5499, 0.2446], ["O", 0.8544, 0.6989, 0.6421], ["O", 0.3889, 0.0116, 0.1087], ["O", 0.8085, 0.0599, 0.7452], ["O", 0.1854, 0.9092, 0.0935], ["N", 0.2094, 0.16, 0.0044], ["O", 0.6557, 0.359, 0.5536], ["N", 0.2592, 0.3063, 0.7513], ["O", 0.7342, 0.9004, 0.5736], ["N", 0.5458, 0.3641, 0.3259], ["O", 0.4006, 0.5503, 0.1128], ["N", 0.7372, 0.6076, 0.4516], ["O", 0.0189, 0.2375, 0.3764], ["O", 0.6035, 0.9332, 0.2036], ["Si", 0.3268, 0.8822, 0.1087], ["N", 0.5042, 0.318, 0.7405], ["O", 0.733, 0.7803, 0.2826], ["Si", 0.4148, 0.3377, 0.3876], ["O", 0.1545, 0.1068, 0.2082], ["O", 0.1073, 0.326, 0.571], ["O", 0.3998, 0.9466, 0.3959], ["O", 0.42, 0.8503, 0.7929], ["O", 0.6879, 0.6413, 0.0631], ["O", 0.1495, 0.889, 0.3398], ["O", 0.0359, 0.0989, 0.7461], ["O", 0.7072, 0.0674, 0.3909], ["O", 0.322, 0.4412, 0.4247], ["O", 0.1684, 0.0935, 0.4702], ["O", 0.0395, 0.3039, 0.8431], ["O", 0.748, 0.8314, 0.8006], ["Hf", 0.2532, 0.2287, 0.5541], ["Hf", 0.0093, 0.3862, 0.0139], ["O", 0.1405, 0.6456, 0.1507], ["N", 0.3097, 0.5126, 0.6845], ["O", 0.0201, 0.8493, 0.666], ["N", 0.5859, 0.1348, 0.9057], ["Hf", 0.8894, 0.2099, 0.8013], ["O", 0.4372, 0.2701, 0.521], ["Hf", 0.2384, 0.5465, 0.0443], ["Hf", 0.783, 0.0695, 0.5685], ["Si", 0.5587, 0.2693, 0.6102], ["Hf", 0.522, 0.5284, 0.9944], ["N", 0.6474, 0.1813, 0.1818], ["O", 0.6205, 0.1414, 0.6042], ["O", 0.192, 0.3891, 0.1111], ["O", 0.6479, 0.4314, 0.1385], ["Hf", 0.1337, 0.4526, 0.7496], ["O", 0.23, 0.9813, 0.8519], ["O", 0.513, 0.5595, 0.5103], ["Si", 0.3756, 0.4018, 0.7695], ["Si", 0.9362, 0.3377, 0.3214], ["O", 0.9633, 0.4593, 0.66]]}, "structure_after_r2scan": {"lattice_angstrom": [[11.156, -0.108, 0.129], [-0.108, 11.13, 0.499], [0.129, 0.499, 11.405]], "sites_fractional": [["Hf", 0.6683, 0.0122, 0.8427], ["O", 0.8985, 0.2293, 0.6177], ["O", 0.8932, 0.2406, 0.9959], ["Hf", 0.2763, 0.2766, 0.1348], ["O", 0.617, 0.3895, 0.9097], ["O", 0.2751, 0.7171, 0.4535], ["O", 0.4557, 0.3188, 0.1036], ["Si", 0.8858, 0.1036, 0.0689], ["O", 0.7907, 0.2832, 0.3201], ["O", 0.3641, 0.7943, 0.016], ["O", 0.3133, 0.7913, 0.2381], ["O", 0.5318, 0.6658, 0.919], ["O", 0.2437, 0.0939, 0.6645], ["N", 0.8769, 0.0893, 0.22], ["Si", 0.7484, 0.1488, 0.2714], ["Hf", 0.9353, 0.6223, 0.5475], ["Si", 0.7175, 0.7909, 0.6636], ["O", 0.2169, 0.7357, 0.8438], ["Hf", 0.5539, 0.0654, 0.0735], ["Si", 0.5793, 0.3284, 0.1788], ["O", 0.9219, 0.8343, 0.1513], ["Hf", 0.7044, 0.4182, 0.4195], ["Si", 0.4943, 0.8009, 0.9342], ["Si", 0.5985, 0.2727, 0.8422], ["O", 0.2399, 0.8562, 0.6647], ["O", 0.9412, 0.0148, 0.5092], ["O", 0.7316, 0.2338, 0.7961], ["Si", 0.7595, 0.5542, 0.1104], ["N", 0.5891, 0.898, 0.9909], ["O", 0.3804, 0.4381, 0.8747], ["O", 0.6252, 0.6742, 0.6564], ["N", 0.7811, 0.0274, 0.9959], ["Hf", 0.7423, 0.859, 0.1134], ["Hf", 0.5969, 0.8937, 0.3868], ["O", 0.5325, 0.716, 0.4514], ["Si", 0.2954, 0.8694, 0.8013], ["O", 0.0185, 0.0574, 0.0256], ["N", 0.9611, 0.6923, 0.3707], ["N", 0.0996, 0.5174, 0.8885], ["Si", 0.1508, 0.0656, 0.0788], ["Hf", 0.1957, 0.1586, 0.8271], ["O", 0.9696, 0.3876, 0.1882], ["Hf", 0.3759, 0.5779, 0.5032], ["Hf", 0.0614, 0.7755, 0.2269], ["Si", 0.9623, 0.353, 0.5589], ["Si", 0.1355, 0.7491, 0.7203], ["O", 0.1006, 0.638, 0.6454], ["Hf", 0.0863, 0.995, 0.6316], ["N", 0.9058, 0.4229, 0.4359], ["O", 0.3291, 0.2493, 0.3114], ["Si", 0.8151, 0.6674, 0.3392], ["Si", 0.6216, 0.627, 0.5284], ["Hf", 0.0409, 0.0656, 0.3513], ["O", 0.8593, 0.5106, 0.023], ["Si", 0.2929, 0.8412, 0.3694], ["O", 0.7849, 0.5521, 0.2556], ["O", 0.8474, 0.7316, 0.6377], ["O", 0.3921, 0.0032, 0.1274], ["O", 0.8199, 0.0374, 0.7307], ["O", 0.18, 0.9193, 0.1035], ["N", 0.2376, 0.1711, 0.0019], ["O", 0.6777, 0.2731, 0.5355], ["N", 0.2645, 0.3049, 0.7231], ["O", 0.695, 0.8928, 0.549], ["N", 0.5555, 0.3693, 0.3179], ["O", 0.3664, 0.5435, 0.0829], ["N", 0.7561, 0.5978, 0.4705], ["O", 0.0167, 0.2349, 0.3701], ["O", 0.6212, 0.9471, 0.2153], ["Si", 0.3218, 0.8791, 0.117], ["N", 0.5132, 0.3155, 0.7175], ["O", 0.7309, 0.7816, 0.3037], ["Si", 0.4246, 0.3249, 0.3808], ["O", 0.15, 0.1244, 0.2062], ["O", 0.1072, 0.3408, 0.5575], ["O", 0.4144, 0.9185, 0.394], ["O", 0.4378, 0.8549, 0.8065], ["O", 0.7197, 0.6891, 0.0765], ["O", 0.1532, 0.8973, 0.3502], ["O", 0.0408, 0.0828, 0.7666], ["O", 0.6969, 0.0691, 0.3932], ["O", 0.3349, 0.4205, 0.4378], ["O", 0.1614, 0.0942, 0.4756], ["O", 0.0456, 0.2972, 0.8298], ["O", 0.6876, 0.8468, 0.7826], ["Hf", 0.248, 0.2338, 0.5458], ["Hf", 0.9965, 0.4002, 0.0086], ["O", 0.1184, 0.6586, 0.1232], ["N", 0.3254, 0.5243, 0.6625], ["O", 0.0275, 0.8404, 0.7191], ["N", 0.546, 0.1391, 0.9076], ["Hf", 0.899, 0.184, 0.8128], ["O", 0.4436, 0.2331, 0.5099], ["Hf", 0.2166, 0.5888, 0.006], ["Hf", 0.7761, 0.0851, 0.5667], ["Si", 0.5537, 0.2277, 0.6104], ["Hf", 0.5006, 0.4994, 0.9805], ["N", 0.6444, 0.1945, 0.1722], ["O", 0.5989, 0.0925, 0.6531], ["O", 0.1708, 0.4069, 0.0828], ["O", 0.6407, 0.4596, 0.1155], ["Hf", 0.1317, 0.4532, 0.7342], ["O", 0.2444, 0.978, 0.8649], ["O", 0.5534, 0.4975, 0.5169], ["Si", 0.3834, 0.3987, 0.7403], ["Si", 0.9336, 0.3407, 0.3176], ["O", 0.9526, 0.4588, 0.6528]]}, "run_times": ["r²SCAN and HSE06 on the channel's crystal in our DFT code (8 atoms): 8 s on 16 vCPUs (Intel Xeon).", "melt, quench and vibrations of the glass with PET-MAD, 6 runs (107 atoms): 2,197 to 2,683 s each on 4 vCPUs (AMD EPYC).", "r²SCAN relaxation of the glass in our DFT code, 6 runs (107 atoms): 166 to 1,080 s each on 16 vCPUs (AMD EPYC, Intel Xeon).", "levels of the glass in our DFT code, once with HSE06 and twice with dielectric-dependent PBE0, 6 runs (107 atoms): 377 to 903 s each on 16 vCPUs (AMD EPYC, Intel Xeon).", "melt and quench of the insulator on the channel with PET-MAD, 10 runs (286 atoms): 690 to 2,000 s each on 16 vCPUs (AMD EPYC, Intel Xeon).", "r²SCAN relaxation of the stack in our DFT code, 10 runs (382 atoms): 276 to 646 s each on 16 vCPUs (AMD EPYC, Intel Xeon)."]}